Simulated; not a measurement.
{"formula": "Pt4AuP", "space_group": "C2/c", "property": "relaxed structure and formation energy", "method": {"name": "r²SCAN", "program": "our DFT code", "known_error": "On alloys and other crystals with few anions or none in our tests, it missed measured formation enthalpies by 0.05 eV per atom and volumes by 1.5% on average. Its competing phases and elements may have used any of our builds. Put on one zero, their energies agreed within 0.13 meV per atom in nine of ten, but about one magnetic run in fifty ended in another state."}, "notes": ["A learned potential took the relaxation's first steps, and DFT finished it. No distortion of lower symmetry was looked for, except any that an order of spins or orbitals brings, so the crystal may be unstable against one.", "The values with spin–orbit coupling rest on a further run, with no atom moved. All the others leave it out. In our tests on six compounds, our DFT code and VASP differed by 0.01 eV per atom on average in the coupling's effect on the formation energy.", "The hull is built from a list of measured and predicted phases of these elements, in the same method. Most of those were relaxed by a learned potential and then loosely by DFT, which in a few left the potential's cell as it was.", "In our tests the cohesive energies of 22 transition metals missed by 0.4 eV per atom on average, and a compound carries its elements' errors in proportion.", "The states at the Fermi level are averaged over about 0.1 eV.", "A label such as Pt1 counts that element's sites, in the structure's order.", "The formation energy is relative to fcc Pt, fcc Au and black P (measured enthalpies usually start from red P or else from white P, which lies higher).", "Our list of phases has no other structure of this formula, so none was compared."], "values": {"formation_energy_eV_per_atom": -0.178, "energy_above_hull_meV_per_atom": 81, "cohesive_energy_eV_per_atom": 5.1, "band_gap_eV": 0.0, "states_at_fermi_level_per_eV_per_atom": 0.42, "unenhanced_sommerfeld_coefficient_mJ_per_K2_per_mol_of_atoms": 0.99, "density_g_per_cm3": 17.25, "volume_Å3_per_atom": 16.18, "magnetic_order": "none", "formation_energy_with_spin_orbit_eV_per_atom": -0.147, "band_gap_with_spin_orbit_eV": 0.0, "states_at_fermi_level_with_spin_orbit_per_eV_per_atom": 0.44, "dimensions_of_bonding": 3, "is_polar": false, "nearest_neighbours_Å": {"Pt–P": 2.27, "Pt–Au": 2.81}, "neighbours": {"Pt1": "1 P at 2.27 Å, 7 Pt at 2.74 to 3.03 Å and 3 Au (1 at 2.88, 1 at 2.94 and 1 at 3.53 Å) [1 more Pt at 3.43 Å]", "Pt2": "2 P at 2.31 and 2.34 Å (114° apart), 5 Pt (1 at 2.78, 2 at 2.89 and 2 at 2.93 Å) and 2 Au at 2.81 and 2.82 Å", "Au": "10 Pt (8 at 2.81 to 2.94 and 2 at 3.53 Å) and 2 Au at 2.99 Å", "P": "6 Pt (2 at 2.27, 2 at 2.31 and 2 at 2.34 Å) [PPt₆ octahedron, angles 78 to 102°]"}, "lowest_mixture_of_other_formulas": [{"formula": "Pt5P2", "space_group": "C2/c", "share_of_atoms": 0.583, "formation_energy_eV_per_atom": -0.445, "structure_is_from": "the Materials Project"}, {"formula": "Pt", "share_of_atoms": 0.25}, {"formula": "Au", "share_of_atoms": 0.167}], "energy_above_that_mixture_meV_per_atom": 81}, "structure": {"cell": {"a": 12.821, "b": 5.698, "c": 5.355, "beta": 97.03}, "sites": [["Pt", "8f", 0.0959, 0.0525, 0.9251], ["Pt", "8f", 0.1801, 0.3952, 0.6064], ["Au", "4e", 0, 0.3837, 0.25], ["P", "4c", 0.25, 0.25, 0]], "relaxed_in": "r²SCAN", "before_relaxation": {"source": "a calculated one from the Alexandria database", "space_group": "C2/c", "cell": {"a": 12.997, "b": 5.719, "c": 5.382, "beta": 97.38}, "sites": [["Pt", "8f", 0.0949, 0.0565, 0.9231], ["Pt", "8f", 0.1804, 0.3948, 0.6037], ["Au", "4e", 0, 0.3858, 0.25], ["P", "4c", 0.25, 0.25, 0]]}}, "notes_on_the_results": {"notes": ["No lower state came from starting with parallel spins."]}, "run_times": {"relaxation_and_ground_state": ["The learned potential PET-MAD, first guess at the structure, which DFT may not use (12 atoms): 11 s on 4 vCPUs (AMD EPYC).", "Our DFT code, r²SCAN single point, 2 runs (12 atoms): 22 s (160 k-points, light settings) and 23 s (50 k-points, spin-polarised) on 4 vCPUs (Intel Xeon).", "Our DFT code, r²SCAN single point, 3 runs (12 atoms): from 9 s (160 k-points, spin-polarised, light settings) to 18 s (480 k-points) on 16 vCPUs, summing to 37 s.", "Our DFT code, r²SCAN relaxation (12 atoms, 216 k-points, 9 steps): 31 s on 16 vCPUs (Intel Xeon).", "Our DFT code, r²SCAN single point with band energies (12 atoms, 240 k-points, bands at 331 k-points): 26 s on 16 vCPUs (Intel Xeon).", "Our DFT code, r²SCAN single point with density of states (12 atoms, 120 k-points, 960-point k-mesh for the density of states): 21 s on 16 vCPUs (Intel Xeon).", "Our DFT code, r²SCAN+SOC single point with density of states (12 atoms, 120 k-points, 960-point k-mesh for the density of states): 1.9 min on 16 vCPUs (Intel Xeon).", "Together these used 64 vCPU-minutes."]}}